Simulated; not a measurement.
{"formula": "Cs2MnAlS4", "space_group": "Fddd", "property": "band gap", "method": {"name": "HSE06, without phonons or spin–orbit coupling", "program": "dft", "known_error": "In our tests on 44 magnetic insulators of 3d metals, HSE06 missed the measured gap, mostly an edge of absorption, by 0.7 eV on average, and was usually too wide."}, "notes": ["Whether the gap is direct is judged in the zone of the magnetic cell, which is twice as large as the crystal's primitive cell and folds its bands.", "HSE06 can hold up moments and open a false gap in a compound that is really a metal, as many with one d electron or a mixed valence are.", "The remaining notes are on the crystal's structure and ground state.", "r²SCAN+rVV10 can choose the wrong magnetic order, or give one to a crystal that really has none."], "structure": {"origin_choice": 2, "cell": {"a": 5.915, "b": 12.8, "c": 25.165}, "sites": [["Cs", "16g", 0.125, 0.125, 0.4482], ["Mn", "8a", 0.125, 0.125, 0.125], ["Al", "8b", 0.125, 0.125, 0.625], ["S", "32h", 0.1195, 0.2899, 0.9279]], "relaxed_in": "r²SCAN+rVV10", "starting_structure": "a calculated one from the Alexandria database"}, "values": {"band_gap_eV": 1.29, "gap_type": "indirect", "least_direct_gap_eV": 1.33}, "ground_state": {"method": "r²SCAN+rVV10", "program": "dft", "energy_above_hull_meV_per_atom": 58, "band_gap_eV": 0.47, "magnetic_order": "antiferromagnetic"}, "run_times": {"this_property": ["HSE06 single point with band energies (32 atoms, 6 k-points, bands at 8 k-points, spin-polarised): 53 s on 32 vCPUs (AMD EPYC)."]}}